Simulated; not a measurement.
{"formula": "BaZn(BO3)F", "space_group": "P-6", "property": "elastic stiffness", "method": {"name": "r²SCAN, from the stresses under strains of about 1% with the atoms relaxed, at 0 K", "program": "dft", "known_error": "In our tests of r²SCAN on semiconductors and insulators without moments, the bulk modulus was typically 6% from the measured one (167 crystals), and the shear modulus 4%, mostly too high (57)."}, "notes": ["The constants are the independent ones, in Voigt's notation, with x along a and y in the plane of a and b.", "The first three moduli are a polycrystal's, as Hill's means of Reuss's and Voigt's bounds, and they give the sound speeds and the Debye temperature. The hydrostatic bulk modulus is a single crystal's, in the limit of zero pressure. The minimum conductivity is Cahill's estimate of what vibrations alone would carry in the same solid fully disordered, at high temperature, and isn't the crystal's.", "An elastically stable crystal can still have unstable vibrations.", "The remaining notes are on the crystal's structure and ground state.", "The gap in r²SCAN is typically 20 to 30% too narrow, by our tests."], "values": {"bulk_modulus_GPa": 92.1, "shear_modulus_GPa": 32.1, "young_modulus_GPa": 86.2, "poisson_ratio": 0.34, "elastically_stable": true, "elastic_constants_GPa": {"C11": 154, "C12": 76.6, "C13": 61.2, "C33": 129, "C44": 23.6}, "density_g_per_cm3": 4.89, "hydrostatic_bulk_modulus_GPa": 91.4, "bulk_modulus_bounds_GPa": [91.4, 92.9], "shear_modulus_bounds_GPa": [31.0, 33.1], "universal_anisotropy_index": 0.36, "bulk_over_shear_modulus": 2.87, "young_moduli_along_x_y_z_GPa": [107, 107, 96.6], "linear_compressibilities_along_x_y_z_per_TPa": [3.04, 3.04, 4.87], "longitudinal_sound_speed_km_per_s": 5.25, "transverse_sound_speed_km_per_s": 2.56, "mean_sound_speed_km_per_s": 2.88, "debye_temperature_K": 359, "minimum_lattice_thermal_conductivity_W_per_m_K": 1.0}, "structure": {"cell": {"a": 5.061, "c": 4.294}, "sites": [["Ba", "1a", 0, 0, 0], ["Zn", "1d", "1/3", "2/3", 0.5], ["B", "1f", "2/3", "1/3", 0.5], ["O", "3k", 0.3836, 0.074, 0.5], ["F", "1c", "1/3", "2/3", 0]], "relaxed_in": "r²SCAN", "starting_structure": "a measured one from the Crystallography Open Database"}, "ground_state": {"method": "r²SCAN", "program": "dft", "energy_above_hull_meV_per_atom": 8, "magnetic_order": "none"}, "run_times": {"this_property": ["r²SCAN relaxation in a fixed cell for the elastic constants, 3 runs (7 atoms, 252 k-points): from 23 s (1 step) to 38 s (3 steps) on 4 vCPUs (Intel Xeon), summing to 92 s.", "r²SCAN relaxation in a fixed cell for the elastic constants, 2 runs (7 atoms, 252 k-points, 6 steps): 23 to 36 s each on 16 vCPUs (AMD EPYC).", "Together these used 22 vCPU-minutes."]}}